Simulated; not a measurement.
{"formula": "CoAuS2", "space_group": "R-3m", "property": "surface energy and band edges", "of": {"face": "(0 1 -1 5)", "termination": "half a plane of Au, with S at 1.05 Å beneath it as cut"}, "method": {"name": "r²SCAN on a slab, with HSE06 for the band edges that are marked so", "program": "dft", "known_error": "In our tests on ten faces, ionisation energies were on average 0.4 eV off in HSE06 and 0.8 in r²SCAN, and up to 1.1 and 1.7 too low (MgO), and seven faces' affinities 0.3 and 0.4 eV off on average, and up to 0.9 and 1.2; the surface energy is untested."}, "notes": ["The slab has no spin, so any moment that Co would take up at the face is left out.", "The band edges are the crystal's own, and leave out the face's states in the gap.", "The cut leaves half of one plane on each side, and a face that ends in a whole plane can have very different values.", "The cut breaks 7.1 Co–S (2.25 Å) and 3.5 Au–S (2.31 Å) bonds per nm², for the two new faces together.", "The slab is bare and stoichiometric. A learned potential (PET-OMat) chose its cut and starting positions, from which r²SCAN relaxed it, with its middle held. A reconstruction may have been missed.", "The remaining notes are on the crystal's structure and ground state.", "With spin–orbit coupling a gap in r²SCAN is usually too narrow, so it needn't be nearer the real one than the gap without."], "caution": "Some of these results are doubtful; see the notes after them.", "structure": {"cell": {"a": 3.358, "c": 20.705}, "sites": [["Co", "3a", 0, 0, 0], ["Au", "3b", 0, 0, 0.5], ["S", "6c", 0, 0, 0.3883]], "relaxed_in": "r²SCAN", "starting_structure": "a calculated one from the Open Quantum Materials Database", "slab": {"atoms": 80, "thickness_A": 23.8, "surface_cell": {"a": 3.36, "b": 16.87, "gamma": 90.0}}}, "values": {"surface_energy_J_per_m2": 0.91, "ionisation_energy_eV": 5.49, "electron_affinity_eV": 4.92, "ionisation_energy_hse06_eV": 5.71, "electron_affinity_hse06_eV": 4.42, "gap_at_face_eV": 0.46, "filled_surface_states_above_valence_top_eV": 0.11, "tensile_surface_stress_averaged_over_directions_N_per_m": 0.6, "outer_atoms_move_out_from_slab_middle_A": {"Au": -0.85}}, "ground_state": {"method": "r²SCAN", "program": "dft", "energy_above_hull_meV_per_atom": 0, "magnetic_order": "none"}, "notes_on_the_results": {"notes": ["The band edges in HSE06 rest on its gap for the crystal, of 1.29 eV. If this gap lies between the filled and the empty d levels of Co, HSE06 may overstate it, since in pyrite it sets such levels over 1 eV farther apart than GW does (Zhang and Jiang, 2021, Front. Chem. 9, 747972).", "The values leave out spin–orbit coupling, which takes the crystal's gap from 0.57 to 0.47 eV, and can move both band edges.", "Another cut of this face, which the learned potential puts about as low or lower, wasn't calculated to the end or failed a check.", "The remaining notes are on the crystal's structure and ground state.", "At its size, the gap in r²SCAN is typically 20 to 40% too narrow, by our tests, and can be under half the real one."]}, "run_times": {"this_property": ["The learned potential PET-OMat, first guess at the structure, which DFT may not use (4 atoms): 6 s on 4 vCPUs (AMD EPYC).", "The learned potential PET-OMat, screening and relaxations of candidate slabs, 3 runs (at most 128 atoms): from 26 s (1 face) to 3.0 min (12 faces) on 16 vCPUs (AMD EPYC), summing to 4.4 min.", "r²SCAN relaxation in a fixed cell, 6 runs (cell with vacuum): from 24 s (28 atoms, 16 k-points, 4 steps) to 1.7 min (80 atoms, 14 k-points, 4 steps) on 16 vCPUs (Intel Xeon), summing to 5.2 min.", "r²SCAN single point, 9 runs (cell with vacuum): from 7 s (28 atoms, 20 k-points) to 4.4 min (40 atoms, 119 k-points) on 16 vCPUs, summing to 10 min.", "r²SCAN single point, 7 runs: from 19 s (4 atoms, 468 k-points) to 2.1 min (4 atoms, 3,332 k-points) on 4 vCPUs (Intel Xeon), summing to 5.2 min.", "r²SCAN single point with band energies, 3 runs (cell with vacuum): from 18 s (32 atoms, 36 k-points, bands at 28 k-points) to 4.0 min (80 atoms, 18 k-points, bands at 23 k-points) on 16 vCPUs, summing to 5.2 min.", "r²SCAN single point with band energies, 2 runs (4 atoms, bands at 1 k-point): 5 s (256 k-points) and 6 s (432 k-points) on 4 vCPUs (Intel Xeon).", "HSE06 single point with band energies (4 atoms, 256 k-points, bands at 3 k-points): 20 s on 16 vCPUs (AMD EPYC).", "HSE06 single point, 3 runs (cell with vacuum): from 25 s (24 atoms, 15 k-points) to 72 s (56 atoms, 5 k-points) on 16 vCPUs, summing to 2.7 min.", "Together these used 7.8 vCPU-hours.", "These runs were for 4 cuts of its faces together."]}}